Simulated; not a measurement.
{"formula": "Ba2Au4ZnSi3", "space_group": "P-4m2", "property": "plasma frequency and Fermi velocity", "method": {"name": "r²SCAN", "program": "The DFT code and BoltzTraP2 26.3.1", "known_error": "In our tests on 28 metals, its plasma frequencies missed the measured ones by 13% in the median and were mostly too high, most of all in the magnets Fe and FeSn, at 1.7 and 2.6 times the measured."}, "notes": ["BoltzTraP2 interpolated the bands from 252 irreducible k-points. The sums over the Fermi surface are at 300 K, without spin–orbit coupling. The plasma frequency is Drude's, unscreened. All electrons are taken to have one mean free path λ, which isn't calculated. Correlations that make electrons heavier are left out."], "structure": {"cell": {"a": 4.556, "c": 10.354}, "sites": [["Ba", "2g", 0, 0.5, 0.2513], ["Au", "1a", 0, 0, 0], ["Au", "1b", 0.5, 0.5, 0], ["Au", "2g", 0, 0.5, 0.623], ["Zn", "1c", 0.5, 0.5, 0.5], ["Si", "1d", 0, 0, 0.5], ["Si", "2g", 0, 0.5, 0.8754]], "relaxed_in": "r²SCAN", "starting_structure": "a calculated one from the Alexandria database"}, "values": {"plasma_frequency_eV": 4.47, "rms_fermi_velocity_1e5_m_per_s": 6.65, "resistivity_times_mean_free_path_1e-16_ohm_m2": 17.3, "lowest_plasma_frequency_eV": 3.84, "highest_plasma_frequency_eV": 4.75, "resistivity_times_mean_free_path_along_best_axis_1e-16_ohm_m2": 15.0, "resistivity_times_mean_free_path_along_worst_axis_1e-16_ohm_m2": 25.4}, "ground_state": {"method": "r²SCAN", "program": "dft", "energy_above_hull_meV_per_atom": 42, "magnetic_order": "none"}, "notes_on_the_results": {"notes": ["The plasma frequency is 4.75 eV in the ab plane and 3.84 along c, with a root mean square of 4.47. On their own k-mesh, these sums have 0.37 states per eV and atom at the Fermi level.", "The resistivity times λ is 15.0 × 10⁻¹⁶ Ω m² in the ab plane and 25.4 along c, with a harmonic mean of 17.3."]}, "run_times": {"this_property": ["r²SCAN single point with band energies (10 atoms, 196 k-points, bands at 50 k-points): 23 s on 4 vCPUs (AMD EPYC).", "r²SCAN single point with band energies, 4 runs (10 atoms, 196 k-points): from 12 s (bands at 105 k-points) to 31 s (bands at 320 k-points) on 16 vCPUs (AMD EPYC), summing to 85 s.", "BoltzTraP2, band interpolation and Boltzmann transport, 3 runs (10 atoms, 6 bands): from 5 s (50 irreducible k-points) to 8 s (252 irreducible k-points) on 4 vCPUs (AMD EPYC), summing to 21 s.", "Together these used 26 vCPU-minutes."]}}